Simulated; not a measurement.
{"formula": "Y3Mn4Ge4", "space_group": "Immm", "property": "altermagnetism and spin splitting", "method": {"name": "r²SCAN", "program": "dft", "known_error": "Its classing of a given order agreed with a second analysis for all 137 antiferromagnets in our tests, so it is as sure as the calculated order and structure."}, "notes": ["The remaining notes are on the crystal's structure and ground state.", "r²SCAN can give a metal moments that are too large, or that the real one lacks, and can choose the wrong order.", "r²SCAN's large moments on Mn made several metals' volumes over 5% too large in our tests."], "structure": {"cell": {"a": 4.21, "b": 7.116, "c": 13.907}, "sites": [["Y", "2a", 0, 0, 0], ["Y", "4j", 0.5, 0, 0.3767], ["Mn", "8l", 0, 0.3093, 0.3254], ["Ge", "4h", 0, 0.1908, 0.5], ["Ge", "4i", 0, 0, 0.2196]], "relaxed_in": "r²SCAN", "starting_structure": "a calculated one from the Alexandria database"}, "values": {"is_altermagnet": false, "largest_spin_moment_within_a_sphere_μB": 3.68, "best_other_order_less_best_altermagnet_meV_per_magnetic_atom": -102}, "ground_state": {"method": "r²SCAN", "program": "dft", "energy_above_hull_meV_per_atom": 0, "magnetic_order": "antiferromagnetic"}, "notes_on_the_results": {"notes": ["In the calculated order, spins are parallel out to 2.71 Å, and opposed in all of the Mn–Mn pairs at 3.09 Å and in none at 4.21 Å. The real crystal's pattern can be another.", "It isn't an altermagnet, since an inversion takes one spin's atoms to the other's, which makes the two spins' bands the same at every k-point. Of the orders that were searched, the best altermagnet lies 102 meV per Mn higher. That compares the best order of each sort on the structure and k-points of the search's rougher runs, and so leaves out what each gains by relaxing."]}}